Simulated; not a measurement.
{"material": "amorphous Y₆₇Hf₂₆Zr₇ oxynitride with 44% N", "family": "amorphous high-κ oxides", "design": {"base": "Y", "second": "Hf", "second_percent": 26, "third": "Zr", "third_percent": 7, "fourth": null, "fourth_percent": 0, "nitrogen": 44}, "nominal_atomic_percent": {"Hf": 10.99, "N": 25.39, "O": 32.32, "Y": 28.33, "Zr": 2.96}, "method": "One cell of this glass, which learned potentials quenched from the melt and DFT then relaxed. One cell's values scatter about the glass's. Springs kept the hot anions from pairing. So fast a quench leaves more disorder than a real glass has, and the composition may really crystallise or unmix. VASP then calculated the cells in r²SCAN+rVV10 at one k-point, without spin. A cell counts as relaxed if no force is over 0.15 eV/Å. A learned potential proposes how the ions follow a strain or a field, and directions in which it slides are pinned. That can leave one cell's modulus a fifth too high. The moduli are Voigt's averages, an upper bound. Neighbours are counted within 1.32 times the cation's usual distance to its three nearest anions, and their means are over the cations. The mean bond length averages each kind of bond's median. The formation energy is from the elements' crystals and molecules, whose runs had their own cutoff and k-meshes, with no correction. The electrons' responses are plain r²SCAN's. The spectrum is of independent electrons on a finer mesh, with the empty bands raised by HSE06's shift. Tauc's line is fitted where α is 30,000 to 200,000 per cm, and no gap is given where it ends well below the cells' lowest transitions. The index is at 633 nm, from ε∞ in a finite field, with that spectrum's dispersion.", "check_against_measurements": {"summary": "Against measurements on dense films and bulk glasses of oxides and oxynitrides, this method's mean error, and its root-mean-square error in a change, were: density 1% low and 5% (45 cases); Young's modulus 18% low and 21% (29 cases); index 1% high and 3% (34 cases); dielectric constant κ 3% low and 37% (76 cases); Tauc gap 13% low and 23% (31 cases, and 1 with no value). Over amorphous materials of all sorts, they were 1% high and 2% for 50 bond lengths, and 1% high and 13% for 53 coordination numbers. No formation energy or thermal conductivity was compared.", "properties": {"density": {"bar": "met", "least_change_taken_as_resolved": "12%"}, "Young's modulus": {"bar": "missed, with an error in a change of 21% (23% among films), against a bar of 11% and 64% for predicting no change", "least_change_taken_as_resolved": "26%"}, "refractive index": {"bar": "missed, with an error in a change of 4.1% among films, against a bar of 3.5% and 19% for predicting no change", "least_change_taken_as_resolved": "7%"}, "dielectric constant κ": {"bar": "missed, with an error in a change of 37% (45% among films), against a bar of 15% and 90% for predicting no change", "least_change_taken_as_resolved": "57%"}, "Tauc gap": {"bar": "missed, with an error in a change of 23%, against a bar of 9% and 39% for predicting no change", "least_change_taken_as_resolved": "26%"}, "mean bond length": {"bar": "missed, with an error in a change of 2.7% among films, against a bar of 2% and 22% for predicting no change", "least_change_taken_as_resolved": "4%"}, "mean coordination number": {"bar": "missed, with an error in a change of 13% (15% among films), against a bar of 10% and 69% for predicting no change", "least_change_taken_as_resolved": "17%"}}}, "atoms_in_the_cell": {"Hf": 11, "N": 26, "O": 34, "Y": 30, "Zr": 3}, "density_g_per_cm3": 6.364, "youngs_modulus_gpa": 136.213, "mean_coordination": 5.75, "mean_bond_length_angstrom": 2.272, "formation_energy_ev_per_atom": -2.873, "static_dielectric_constant": 20.679, "refractive_index": 2.346, "tauc_gap_ev": 3.083, "bulk_modulus_gpa": 124.37, "shear_modulus_gpa": 51.695, "electronic_dielectric_constant": 5.161, "hse06_gap_between_levels_at_gamma_ev": 3.16, "failures": [], "structure_from_the_learned_potential": {"cubic_cell_side_angstrom": 11.497, "positions_angstrom": {"Hf": [[2.915, 7.245, 10.026], [9.347, 10.493, 10.382], [3.881, 1.862, 0.741], [4.208, 2.99, 3.638], [11.447, 8.236, 11.136], [0.593, 1.099, 5.652], [7.958, 7.003, 4.58], [10.684, 6.598, 2.817], [6.631, 10.725, 7.232], [10.687, 9.931, 2.49], [3.309, 4.521, 7.328]], "N": [[2.456, 0.412, 0.708], [8.875, 10.913, 3.112], [3.571, 6.143, 0.268], [0.525, 8.353, 2.778], [6.338, 4.069, 8.693], [3.584, 7.688, 2.85], [8.788, 5.494, 3.127], [7.716, 5.616, 6.181], [3.557, 2.538, 7.775], [0.907, 5.569, 2.189], [5.351, 2.108, 5.038], [11.288, 1.595, 1.344], [5.485, 10.719, 5.583], [10.858, 10.179, 0.465], [4.333, 8.744, 9.926], [2.296, 2.097, 4.791], [8.187, 2.095, 1.276], [6.342, 7.737, 3.645], [10.136, 0.821, 9.968], [5.208, 0.689, 11.106], [10.554, 8.938, 9.462], [2.712, 3.001, 2.154], [0.982, 6.46, 10.759], [0.084, 11.178, 3.96], [7.7, 10.363, 0.082], [3.965, 5.929, 8.724]], "O": [[0.037, 8.643, 6.147], [1.95, 8.834, 11.444], [8.441, 8.446, 5.994], [0.588, 3.261, 10.499], [1.938, 11.053, 6.449], [10.35, 6.154, 7.832], [10.017, 7.284, 0.84], [7.665, 6.875, 9.374], [6.064, 8.656, 7.722], [3.02, 10.821, 3.709], [8.17, 11.447, 6.028], [1.974, 8.222, 8.268], [8.099, 10.042, 8.741], [6.56, 4.966, 0.646], [5.399, 2.072, 2.198], [2.382, 5.33, 5.475], [1.369, 4.706, 7.903], [11.026, 2.648, 4.51], [5.084, 4.793, 3.271], [9.422, 4.602, 10.398], [10.718, 11.237, 6.763], [3.645, 3.16, 10.733], [6.967, 1.206, 7.883], [8.87, 3.16, 7.024], [6.805, 7.734, 0.549], [8.084, 2.653, 4.235], [4.701, 11.212, 8.22], [3.453, 8.312, 5.588], [6.098, 10.777, 2.508], [11.136, 5.715, 4.767], [1.622, 0.003, 9.502], [9.403, 8.293, 3.431], [0.073, 2.085, 7.316], [4.96, 5.041, 6.206]], "Y": [[0.595, 9.978, 7.996], [5.279, 1.801, 9.087], [6.555, 3.346, 6.399], [7.633, 9.16, 2.133], [1.738, 0.887, 2.793], [9.752, 1.478, 2.987], [0.682, 6.575, 6.571], [5.043, 4.809, 10.439], [9.349, 1.162, 7.712], [9.668, 10.048, 5.245], [9.444, 4.222, 5.117], [4.139, 6.434, 4.653], [8.442, 4.748, 8.4], [6.851, 0.559, 4.301], [9.852, 2.601, 11.343], [5.974, 6.396, 7.654], [3.911, 9.187, 7.563], [3.411, 10.614, 10.61], [4.752, 9.519, 3.832], [11.446, 5.126, 9.476], [1.186, 4.108, 3.973], [6.499, 8.874, 10.129], [3.822, 0.829, 6.084], [9.089, 8.0, 7.984], [5.299, 6.598, 1.74], [8.301, 6.181, 0.053], [7.194, 3.76, 2.465], [1.913, 4.42, 0.498], [1.573, 2.194, 8.804], [1.625, 9.41, 4.592]], "Zr": [[2.072, 7.367, 1.638], [0.476, 0.354, 11.402], [6.802, 0.511, 0.917]]}}, "structure_relaxed_by_dft": {"cubic_cell_side_angstrom": 11.489, "positions_angstrom": {"Hf": [[2.908, 7.244, 9.998], [9.332, 10.488, 10.376], [3.888, 1.881, 0.748], [4.211, 2.984, 3.666], [11.442, 8.223, 11.112], [0.596, 1.105, 5.649], [7.962, 6.996, 4.575], [10.693, 6.612, 2.838], [6.628, 10.712, 7.241], [10.665, 9.936, 2.46], [3.327, 4.514, 7.302]], "N": [[2.44, 0.452, 0.673], [8.846, 10.9, 3.102], [3.559, 6.125, 0.253], [0.524, 8.374, 2.778], [6.332, 4.054, 8.685], [3.586, 7.676, 2.834], [8.786, 5.501, 3.119], [7.73, 5.617, 6.187], [3.582, 2.544, 7.767], [0.925, 5.601, 2.193], [5.354, 2.1, 5.054], [11.261, 1.596, 1.362], [5.457, 10.696, 5.593], [10.884, 10.197, 0.434], [4.333, 8.741, 9.921], [2.306, 2.103, 4.785], [8.161, 2.082, 1.297], [6.332, 7.707, 3.65], [10.068, 0.842, 9.967], [5.214, 0.7, 11.105], [10.538, 8.931, 9.446], [2.718, 3.012, 2.161], [0.96, 6.442, 10.702], [0.069, 11.175, 3.952], [7.689, 10.341, 0.091], [3.983, 5.947, 8.691]], "O": [[0.009, 8.637, 6.155], [1.951, 8.812, 11.427], [8.425, 8.439, 5.989], [0.584, 3.21, 10.506], [1.94, 11.035, 6.428], [10.356, 6.132, 7.815], [10.022, 7.301, 0.849], [7.664, 6.856, 9.368], [6.06, 8.65, 7.71], [3.0, 10.799, 3.67], [8.144, 11.427, 6.016], [1.97, 8.225, 8.246], [8.108, 10.048, 8.719], [6.544, 4.946, 0.648], [5.389, 2.051, 2.227], [2.391, 5.313, 5.462], [1.394, 4.681, 7.902], [11.018, 2.637, 4.54], [5.084, 4.782, 3.283], [9.412, 4.595, 10.41], [10.703, 11.237, 6.734], [3.643, 3.167, 10.73], [6.967, 1.211, 7.862], [8.895, 3.168, 7.05], [6.796, 7.708, 0.551], [8.078, 2.666, 4.257], [4.704, 11.208, 8.238], [3.427, 8.301, 5.578], [6.084, 10.738, 2.505], [11.14, 5.717, 4.765], [1.607, 0.008, 9.47], [9.404, 8.299, 3.444], [0.097, 2.063, 7.332], [4.971, 5.038, 6.183]], "Y": [[0.581, 9.983, 7.971], [5.314, 1.817, 9.087], [6.574, 3.354, 6.381], [7.615, 9.142, 2.129], [1.734, 0.884, 2.774], [9.737, 1.473, 3.014], [0.702, 6.576, 6.583], [5.046, 4.814, 10.42], [9.327, 1.149, 7.707], [9.649, 10.03, 5.228], [9.459, 4.223, 5.149], [4.129, 6.434, 4.647], [8.424, 4.741, 8.424], [6.824, 0.549, 4.301], [9.816, 2.599, 11.365], [5.987, 6.4, 7.632], [3.915, 9.188, 7.541], [3.411, 10.624, 10.58], [4.731, 9.509, 3.827], [11.428, 5.075, 9.455], [1.191, 4.093, 3.97], [6.49, 8.852, 10.121], [3.822, 0.834, 6.107], [9.093, 7.974, 7.967], [5.289, 6.567, 1.733], [8.306, 6.167, 0.091], [7.179, 3.763, 2.483], [1.911, 4.43, 0.504], [1.607, 2.212, 8.802], [1.606, 9.42, 4.599]], "Zr": [[2.075, 7.39, 1.641], [0.471, 0.413, 11.363], [6.796, 0.507, 0.933]]}}, "run_times": ["melt and quench on the learned potential PET-MAD-S 1.6 (with VASP's single points, to correct its pressure), 6 runs (97 to 104 atoms): 6,343 to 9,813 s each on 4 vCPUs (AMD EPYC).", "r²SCAN+rVV10 relaxation in VASP, 6 runs (97 to 104 atoms): 430 to 2,096 s each on 16 vCPUs (AMD EPYC, Intel Xeon).", "r²SCAN response to a field in VASP, 4 runs (97 to 104 atoms): 2,278 to 3,383 s each on 16 vCPUs (AMD EPYC).", "r²SCAN+rVV10 force constants in VASP, 4 runs (97 to 104 atoms): 646 to 1,517 s each on 16 vCPUs (AMD EPYC, Intel Xeon).", "r²SCAN+rVV10 elastic constants in VASP, 6 runs (97 to 104 atoms): 936 to 1,872 s each on 16 vCPUs (AMD EPYC, Intel Xeon).", "HSE06 levels in VASP, 4 runs (97 to 104 atoms): 364 to 566 s each on 16 vCPUs (AMD EPYC, Intel Xeon).", "r²SCAN optical spectrum in VASP, 4 runs (97 to 104 atoms): 714 to 1,398 s each on 16 vCPUs (AMD EPYC, Intel Xeon)."]}